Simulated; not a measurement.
{"formula": "KPb2F5", "space_group": "Cmcm", "property": "relaxed structure and formation energy", "method": {"name": "r²SCAN", "program": "dft", "known_error": "On oxides and halides in our tests, it missed measured formation enthalpies by 0.07 eV per atom and volumes by 1% on average. Its competing phases and elements may have used any of our builds. Put on one zero, their energies agreed within 0.13 meV per atom in nine of ten, but about one magnetic run in fifty ended in another state."}, "notes": ["A learned potential took the relaxation's first steps, and DFT finished it. No distortion of lower symmetry was looked for, except any that an order of spins or orbitals brings, so the crystal may be unstable against one.", "The values with spin–orbit coupling rest on a further run, with no atom moved. All the others leave it out. In our tests on four compounds of Pb, formation energies lay 0.12 eV per atom below measured enthalpies on average without the coupling, and 0.03 below with it.", "The hull is built from a list of measured and predicted phases of these elements, in the same method. Most of those were relaxed by a learned potential and then loosely by DFT, which in a few left the potential's cell as it was.", "Without spin–orbit coupling, which lowers free atoms of Tl, Pb, Bi and Po, the cohesive energy is too high.", "A label such as F1 counts that element's sites, in the structure's order.", "The formation energy is relative to bcc K, fcc Pb and F₂ molecules.", "Our list of phases has no other structure of this formula, so none was compared.", "Without spin–orbit coupling, the gap in r²SCAN of a halide of Tl or Pb is typically about 10% too narrow.", "With spin–orbit coupling a gap in r²SCAN is usually too narrow, so it needn't be nearer the real one than the gap without."], "values": {"formation_energy_eV_per_atom": -2.583, "energy_above_hull_meV_per_atom": 72, "cohesive_energy_eV_per_atom": 3.94, "band_gap_eV": 4.2, "gap_is_direct": true, "least_direct_gap_eV": 4.2, "density_g_per_cm3": 4.89, "volume_Å3_per_atom": 23.27, "magnetic_order": "none", "formation_energy_with_spin_orbit_eV_per_atom": -2.491, "band_gap_with_spin_orbit_eV": 3.8, "least_direct_gap_with_spin_orbit_eV": 3.81, "dimensions_of_bonding": 3, "is_polar": false, "nearest_neighbours_Å": {"Pb–F": 2.39, "K–F": 2.57}, "neighbours": {"K": "6 F (2 at 2.57, 2 at 2.66 and 2 at 2.79 Å)", "Pb": "6 F at 2.39 to 2.57 Å", "F1": "2 Pb at 2.50 Å and 2 K at 2.66 Å", "F2": "2 Pb at 2.39 and 2.40 Å and 1 K at 2.57 Å", "F3": "3 Pb (2 at 2.47 and 1 at 2.57 Å) and 1 K at 2.79 Å"}, "shortest_distances_of_other_pairs_Å": {"Pb–Pb": 3.85, "K–Pb": 3.95}, "lowest_mixture_of_other_formulas": [{"formula": "KPbF3", "space_group": "R-3", "share_of_atoms": 0.625, "formation_energy_eV_per_atom": -2.714, "structure_is_from": "our own calculations"}, {"formula": "PbF2", "space_group": "Fm-3m", "share_of_atoms": 0.375, "formation_energy_eV_per_atom": -2.557, "structure_is_from": "the Materials Project"}], "energy_above_that_mixture_meV_per_atom": 72}, "structure": {"cell": {"a": 4.68, "b": 12.439, "c": 12.79}, "sites": [["K", "4c", 0, 0.1875, 0.25], ["Pb", "8f", 0, 0.1384, 0.5673], ["F", "4c", 0, 0.7897, 0.25], ["F", "8f", 0, 0.0506, 0.0997], ["F", "8f", 0, 0.2982, 0.0602]], "relaxed_in": "r²SCAN", "before_relaxation": {"source": "a calculated one from the Alexandria database", "space_group": "Cmcm", "cell": {"a": 4.734, "b": 12.613, "c": 12.897}, "sites": [["K", "4c", 0, 0.187, 0.25], ["Pb", "8f", 0, 0.1377, 0.5671], ["F", "4c", 0, 0.7928, 0.25], ["F", "8f", 0, 0.0487, 0.1014], ["F", "8f", 0, 0.3008, 0.0608]]}}, "notes_on_the_results": {"notes": ["Through its 6 F, Pb shares edges with 3 Pb, and corners with 3 Pb (Pb–F–Pb 138 to 142°). That count leaves out K.", "No moments survive from a start with parallel spins.", "The band gap is direct, at the zone-boundary point k = (0.5, 0.5, 0). The valence bands are as high at a point near k = (0.46, 0, 0), to within 0.01 eV. Here k is in the reciprocal axes of the conventional cell."]}, "run_times": {"relaxation_and_ground_state": ["The learned potential PET-MAD, first guess at the structure, which DFT may not use (16 atoms): 17 s on 4 vCPUs (Intel Xeon).", "r²SCAN single point, 3 runs (16 atoms): from 22 s (108 k-points) to 32 s (24 k-points, spin-polarised) on 4 vCPUs (Intel Xeon), summing to 76 s.", "r²SCAN relaxation (16 atoms, 24 k-points, 6 steps): 16 s on 4 vCPUs (Intel Xeon).", "r²SCAN single point with band energies (16 atoms, 24 k-points, bands at 58 k-points): 7 s on 16 vCPUs (Intel Xeon).", "r²SCAN single point with band energies, 2 runs (16 atoms, 24 k-points): 55 s (bands at 29 k-points) and 63 s (bands at 31 k-points) on 4 vCPUs (Intel Xeon).", "r²SCAN+SOC single point with band energies, 2 runs (16 atoms, 24 k-points): 13 s (bands at 11 k-points) and 19 s (with a search for the band edges over many further k-points) on 16 vCPUs (Intel Xeon).", "Together these used 26 vCPU-minutes."]}}